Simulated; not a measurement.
{"formula": "YF3", "space_group": "P6_3/m", "property": "point defect", "of": {"defect": "O on F's site"}, "method": {"name": "r²SCAN supercell at one k-point, searched from several starting structures in PBEsol, relaxed in VASP, given its energies by single points in our DFT code, corrected for its size, and set against HSE06's band edges", "program": "VASP 6.6.1 for the supercells' structures, with our DFT code for their energies, our DFT code for the band edges and the permittivity, and pydefect 0.10.1 for the correction", "known_error": "Twenty-four acceptors' levels were 0.26 eV from measured ones on average, and mostly too deep; formation energies were 0.5 eV off for Schottky and Frenkel pairs, nearly all in halides, and a like calculation of neutral oxygen vacancies was 0.8 eV off. All those tests but the oxygen vacancies' had VASP's energies for the supercells, and not our DFT code's. The cells weren't relaxed again in our DFT code, which would usually change the energies only slightly. A capture's relaxation and emission peak are more sensitive to that."}, "notes": ["Charges from +3 to −1 were calculated, in a supercell of 72 atoms whose images lie 10.2 Å apart. There, at one mean-value k-point, away from Γ, VASP relaxed 16 defect structures with PBEsol, and then, with r²SCAN, the best at each charge that the defect held. A relaxation stops, often at its first step in the second functional, once it is predicted to gain under 4 meV more in the first or 8 meV in the second, and that gain is counted. One that runs out of steps may have up to 50 meV left. The size correction (after Kumagai and Oba) uses a static permittivity of 6.4 to 9.0 by axis.", "The remaining notes are on the crystal's structure and ground state.", "The gap of a halide in r²SCAN is typically 25 to 35% too narrow, by our tests."], "structure": {"cell": {"a": 5.872, "c": 3.576}, "sites": [["Y", "2c", "1/3", "2/3", 0.25], ["F", "6h", 0.4053, 0.0855, 0.25]], "relaxed_in": "r²SCAN", "starting_structure": "a calculated one from the Open Quantum Materials Database"}, "values": {"host_band_gap_eV": 10.43, "stable_charges": [2, 1, 0, -1], "transition_levels": [{"charges": "+2/+1", "above_valence_band_eV": 1.41, "below_conduction_band_eV": 9.02}, {"charges": "+1/0", "above_valence_band_eV": 1.84, "below_conduction_band_eV": 8.59}, {"charges": "0/-1", "above_valence_band_eV": 4.17, "below_conduction_band_eV": 6.26}], "formation_energy_with_fermi_level_at_valence_band_top_eV": {"+3": null, "+2": -1.27, "+1": null, "0": 1.98, "-1": 6.15}, "formation_energy_with_fermi_level_in_mid_gap_eV": 0.93, "growth_for_these_energies": {"favours_the_defect": "most", "chemical_potentials_from_elements_at_0_K_eV": {"O": -1.1, "F": -3.12}, "in_equilibrium_with": ["O₂ gas at 1000 K and 1 bar", "solid Y₃O₂F₅ (structure by analogy)"]}, "unpaired_electrons": {"+2": 1, "+1": null, "0": 1, "-1": 0}, "capture_of_a_carrier": {"charge_before": 0, "captures": "electron", "zero_phonon_line_eV": 6.26, "relaxation_energy_eV": 1.91, "mean_phonon_energy_meV": 43, "huang_rhys_factor": null, "classical_barrier_to_nonradiative_capture_eV": null, "emission_peak_if_radiative_eV": 4.35, "emission_width_at_300_K_eV": 0.82}}, "ground_state": {"method": "r²SCAN", "program": "our DFT code", "energy_above_hull_meV_per_atom": 18, "magnetic_order": "none"}, "notes_on_the_results": {"notes": ["Aligned by the mean electrostatic potential, HSE06's valence-band top lies 1.07 eV below r²SCAN's, and its conduction-band bottom 0.45 eV above r²SCAN's, whose gap is 8.91 eV with the supercell's settings. Unless it is said below, a deep level stays put while those edges move, so its depth changes by that edge's shift.", "The formation energies and levels are from single points in our DFT code with r²SCAN, at the same k-point, on the structures that VASP relaxed: the perfect cell's and the defect's at charges of +3, +2, +1, 0 and −1. The elements' energies are our DFT code's too, as the chemical potentials are. The structures, the spins, the orbitals that decide which states count and the relaxation that follows a capture are VASP's. So are r²SCAN's own gap and band edges above, and the energy by which the perfect crystal traps a carrier, which therefore compares only roughly with the energies here.", "At a charge of −1, it has 3 Y at 2.13 to 2.17 Å and 4 F at 2.59 to 2.65 Å, where F had 3 Y at 2.28 to 2.33 Å and 4 F at 2.56 to 2.59 Å. At a charge of 0, with one unpaired electron and 89% of the atoms' spin on one O, it has 3 Y at 2.31 to 2.34 Å and 4 F at 2.52 to 2.64 Å, where F had 3 Y at 2.28 to 2.33 Å and 4 F at 2.56 to 2.59 Å. At a charge of +1, it has 3 F at 1.53 to 2.65 Å and 2 Y at 2.31 to 2.36 Å, where F had 3 Y at 2.28 to 2.33 Å and 4 F at 2.56 to 2.59 Å (of which 1 Y is now 2.76 Å away and 1 F is now 2.83 Å away), and lies 0.6 Å off the site. At a charge of +2, with one unpaired electron and 67% of the atoms' spin on one O, it has 3 F at 1.35 to 2.73 Å and 1 Y at 2.52 Å, where F had 3 Y at 2.28 to 2.33 Å and 4 F at 2.56 to 2.59 Å (of which 2 Y are now 2.57 to 3.80 Å away and 1 F is now 3.76 Å away), and lies 2.2 Å off the site, and one F atom has moved 1.4 Å away from the defect's site.", "At a charge of +3 it or the atoms near it can rearrange, but the best such structure that was found didn't come out stable: it has 3 F at 1.45 to 2.62 Å, where F had 3 Y at 2.28 to 2.33 Å and 4 F at 2.56 to 2.59 Å (of which 3 Y are now 2.53 to 3.21 Å away and 1 F is now 3.74 Å away), and lies 1.4 Å off the site, and one Y atom has moved 1.3 Å away from the defect's site.", "At a charge of 0 the defect can capture an electron from the conduction-band bottom, which frees 6.26 eV. The atoms then move, by 3.1 amu^½ Å in mass-weighted distance, and give 1.91 eV to phonons, so the emission peaks at 4.35 eV. Of that relaxation, 0.60 eV is the correction for the cell's size, mostly for the ions' polarisation beyond it. The motion and its forces are only those within the cell. By the forces that set off that motion, the phonons' mean energy is 43 meV. That makes the band 0.67 eV wide at half its height in the cold, and 0.82 eV at 300 K. The classical barrier to capture and the Huang–Rhys factor are too sensitive to the small forces that were left on the initial structure to be given. Any error in HSE06's gap passes into these energies. Stiff modes rule the phonons' mean energy, so a Huang–Rhys factor made from it would be a lower bound. The electron is taken from its band's edge, though by this method it first traps itself in this crystal, by 0.99 eV, which would lower the zero-phonon line by as much. In our tests in GaN, this method's emission peaks were 0.15 to 0.9 eV too low.", "F₂ and O₂ are taken as no richer than at 1000 K and 1 bar, and all else is at 0 K. With the Fermi level near enough to the valence-band top, or less than 4.28 eV below the conduction-band bottom, its energy is below zero, so it would form until it had pushed the Fermi level back.", "The size correction reaches 2.4 eV, so the energy at a charge of +3 is less sure. By this method, the last hole at a charge of +2 and +1 is bound hardly more deeply, if at all, than one that traps itself in the perfect crystal, which gains 1.77 eV with its self-interaction avoided. So it may belong or pass to the host, and those charges may not be stable. At a charge of +2 it has moved so far that it is really an interstitial beside a vacancy. Only the nearest neighbours are listed, so longer bonds may be left out. HSE06 often makes so wide a gap too narrow, by a few tenths of an eV or, in the widest, by over 2 eV, so levels may lie further from one edge or both than is given, and one just inside the true gap may be missed. The edges' error also passes into the formation energies of charged states, and of those with a shallow or localised carrier.", "With two or more holes, this defect may have a lower structure than the search found, since the atoms around it can then bond or move in more ways than were tried. So the values that this is likeliest to change aren't given, and the others are for the structures that were found.", "The remaining notes are on the crystal's structure and ground state.", "The crystal lies 18 meV per atom above another structure of this formula, a measured one (COD 4124705) in space group Pnma."]}, "run_times": {"this_property": ["Our DFT code, r²SCAN single point (8 atoms, 112 k-points): 5 s on 4 vCPUs (AMD EPYC).", "Our DFT code, HSE06 single point with band energies (8 atoms, 96 k-points, bands at 1 k-point): 14 s on 16 vCPUs (AMD EPYC).", "Our DFT code, r²SCAN single point with band energies (8 atoms, 200 k-points, bands at 4 k-points): 6 s on 4 vCPUs (AMD EPYC).", "Our DFT code, r²SCAN DFPT Γ-point phonons, permittivity and Born charges with their ground state (8 atoms, 112 k-points, further k-points of its own for the field's response): 13 s on 16 vCPUs (AMD EPYC).", "pydefect, finite-size charge corrections, 19 runs: 2 to 4 s each on 4 vCPUs, summing to 52 s.", "Our DFT code, r²SCAN single point, 6 runs (72 atoms, 1 k-point): from 15 s (charged cell) to 46 s (spin-polarised) on 4 vCPUs (Intel Xeon), summing to 2.8 min.", "Its runs, timed or not, include those on the perfect crystal, and any on an element, but not those behind its hull of competing phases."]}}